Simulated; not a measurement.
{"formula": "Ni12Ga3Al", "space_group": "P4/mmm", "property": "magnetic ground state among collinear orders", "method": {"name": "r²SCAN", "program": "dft", "known_error": "On metals of V to Ni other than oxides and halides in our tests, it told rightly whether a magnet has a net moment or is an antiferromagnet in 82 of 96, made strong magnets' net moments 14% too large on average, and gave moments to 13 of 22 that have no magnetic order. Its competing phases and elements may have used any of our builds. Put on one zero, their energies agreed within 0.13 meV per atom in nine of ten, but about one magnetic run in fifty ended in another state."}, "notes": ["The moments are spins alone, and a site's is that within a sphere whose radius is about 0.4 of its atom's shortest bond.", "A label such as Ni1 counts that element's sites, in the structure's order.", "Moments that are too large can reverse the polarisation's sign, as they do in iron.", "In our tests r²SCAN made most magnetic metals' net moments too large, a few by over half. A weak moment can be several times too large, and even a large one may not be real."], "caution": "Some of these results are doubtful; see the notes after them.", "structure": {"cell": {"a": 3.535, "c": 14.145}, "sites": [["Ni", "1a", 0, 0, 0], ["Ni", "1b", 0, 0, 0.5], ["Ni", "2g", 0, 0, 0.2504], ["Ni", "4i", 0, 0.5, 0.1252], ["Ni", "4i", 0, 0.5, 0.3757], ["Ga", "1c", 0.5, 0.5, 0], ["Ga", "2h", 0.5, 0.5, 0.2502], ["Al", "1d", 0.5, 0.5, 0.5]], "relaxed_in": "r²SCAN", "starting_structure": "a calculated one from the Alexandria database"}, "values": {"magnetic_order": "ferromagnetic", "kind_of_order_is_decided_in_this_method": true, "net_moment_μB_per_formula_unit": 3.78, "magnetisation_T": 0.25, "site_moments_μB": {"Ni1": 0.37, "Ni2": 0.38, "Ni3": 0.37, "Ni4": 0.37, "Ni5": 0.37, "Al": -0.03}, "spin_polarisation_at_fermi_level_percent": -59, "list_of_orders": [{"order": "parallel spins", "energy_meV_per_magnetic_atom": 0}, {"order": "spins opposed in none of the Ni3–Ni4 pairs at 2.50 Å and all of the Ni3–Ni5 pairs at 2.50 Å", "energy_meV_per_magnetic_atom": 13.9}, {"order": "spins opposed in all of the Ni3–Ni4 pairs at 2.50 Å and none of the Ni3–Ni5 pairs at 2.50 Å", "energy_meV_per_magnetic_atom": 14.0}]}, "ground_state": {"method": "r²SCAN", "program": "dft", "energy_above_hull_meV_per_atom": 0}, "notes_on_the_results": {"notes": ["By their coarse meshes of k-points, the list's energies can be several meV off.", "The polarisation is averaged over about 0.1 eV, and is negative since it favours the minority spin.", "This is the lowest state found from 32 collinear starts. The list's distances and energies, per Ni, are from rougher runs with fewer k-points, on the structure relaxed from parallel spins. With the two compared states relaxed and with the full k-points, the best other state lies 13.7 meV per Ni higher. The list leaves out the state without moments, which lies at +29."]}}